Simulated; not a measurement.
{"formula": "Mo5O12F3", "space_group": "P1", "property": "band gap", "method": {"name": "HSE06, without phonons or spin–orbit coupling", "program": "dft", "known_error": "In our one test on a magnet of a 4d or 5d metal HSE06's gap was about 2 eV wider than the measured one, and in 44 magnetic insulators of 3d metals it missed by 0.7 eV on average."}, "notes": ["Those differ slightly, which adds to the error of any difference between the runs, and can by itself fail a check.", "Whether the gap is direct is judged in the zone of the magnetic cell, which is twice as large as the crystal's primitive cell and folds its bands.", "An atomic sphere holds only a third to three quarters of a 4d or 5d ion's spin.", "The remaining notes are on the crystal's structure and ground state.", "The gap in r²SCAN+U may be too narrow, but a U on Mo or W can also open a gap in a crystal that is really a metal.", "r²SCAN+U can choose the wrong magnetic order, or give one to a crystal that really has none.", "A U can give moments to a compound with one d electron that really has none, as it does the metal SrVO₃, and VO₂, whose ions really pair."], "values": {"band_gap_eV": 0.24, "gap_type": "indirect", "least_direct_gap_eV": 0.29, "sizes_of_the_largest_moments_within_atomic_spheres_μB": {"Mo": 0.56}}, "structure": {"cell": {"a": 5.524, "b": 6.68, "c": 8.439, "alpha": 76.7, "beta": 71.12, "gamma": 89.65}, "sites": [["Mo", "1a", 0, 0, 0], ["Mo", "1a", 0.1124, 0.8058, 0.5985], ["Mo", "1a", 0.4208, 0.6283, 0.1909], ["Mo", "1a", 0.5287, 0.4202, 0.7947], ["Mo", "1a", 0.7677, 0.2216, 0.3913], ["O", "1a", 0.0782, 0.9111, 0.7884], ["O", "1a", 0.1664, 0.8147, 0.0951], ["O", "1a", 0.2747, 0.7175, 0.3981], ["O", "1a", 0.281, 0.2125, 0.8922], ["O", "1a", 0.3677, 0.6072, 0.6961], ["O", "1a", 0.4774, 0.5112, 0.9924], ["O", "1a", 0.5896, 0.4313, 0.2904], ["O", "1a", 0.6697, 0.8264, 0.0884], ["O", "1a", 0.6823, 0.3137, 0.595], ["O", "1a", 0.8662, 0.6075, 0.6962], ["O", "1a", 0.8755, 0.1212, 0.1962], ["O", "1a", 0.9542, 0.0012, 0.4998], ["F", "1a", 0.0882, 0.4192, 0.2944], ["F", "1a", 0.4575, 0.024, 0.4909], ["F", "1a", 0.784, 0.2138, 0.8937]], "relaxed_in": "r²SCAN+U (U = 2.7 eV on Mo)", "starting_structure": "a calculated one from the Alexandria database"}, "ground_state": {"method": "r²SCAN+U", "program": "dft", "energy_above_hull_meV_per_atom": 4, "band_gap_eV": 0.39, "magnetic_order": "antiferromagnetic"}, "run_times": {"this_property": ["HSE06 single point with band energies, 3 runs (40 atoms, 18 k-points, spin-polarised): from 4.0 min (bands at 15 k-points) to 4.8 min (bands at 10 k-points) on 32 vCPUs (AMD EPYC), summing to 13 min.", "PBEsol+U single point, 2 runs (40 atoms, 6 k-points, spin-polarised): 21 to 24 s each on 4 vCPUs (AMD EPYC).", "PBEsol+U search for the lowest filling of the orbitals (40 atoms, 6 k-points, spin-polarised, light settings): 3.9 min on 4 vCPUs (AMD EPYC).", "HSE06 single point with band energies (40 atoms, 18 k-points, bands at 10 k-points, spin-polarised): 18 min on 32 vCPUs (AMD EPYC).", "Together these used 17 vCPU-hours."]}}